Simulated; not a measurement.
{"formula": "SrCr(PO4)2", "space_group": "P-1", "property": "magnetic ground state among collinear orders", "method": {"name": "r²SCAN+U (U = 1 eV on Cr)", "program": "dft", "known_error": "On oxides and halides with a U in our tests, it told rightly whether a magnet has a net moment or is an antiferromagnet in 158 of 184, missed measured ordered moments by 0.3 μB on average, and gave an order to 10 of 11 that really have none. Its competing phases and elements may have used any of our builds. Put on one zero, their energies agreed within 0.13 meV per atom in nine of ten, but about one magnetic run in fifty ended in another state."}, "notes": ["The moments are spins alone, and a site's is that within a sphere whose radius is about 0.4 of its atom's shortest bond.", "A label such as O1 counts that element's sites, in the structure's order."], "caution": "Some of these results are doubtful; see the notes after them.", "structure": {"cell": {"a": 5.378, "b": 6.86, "c": 9.006, "alpha": 107.98, "beta": 99.97, "gamma": 99.22}, "sites": [["Sr", "2i", 0.2164, 0.248, 0.4608], ["Cr", "2i", 0.1446, 0.8474, 0.0709], ["P", "2i", 0.1116, 0.5397, 0.2575], ["P", "2i", 0.3663, 0.0423, 0.8073], ["O", "2i", 0.0786, 0.3751, 0.0875], ["O", "2i", 0.1018, 0.5272, 0.6684], ["O", "2i", 0.086, 0.756, 0.2333], ["O", "2i", 0.1419, 0.9764, 0.8861], ["O", "2i", 0.2484, 0.0153, 0.6361], ["O", "2i", 0.3732, 0.5622, 0.3607], ["O", "2i", 0.4159, 0.0886, 0.1914], ["O", "2i", 0.4577, 0.7441, 0.0768]], "relaxed_in": "r²SCAN+U (U = 1 eV on Cr)", "starting_structure": "a calculated one from the Alexandria database"}, "values": {"magnetic_order": "ferromagnetic", "kind_of_order_is_decided_in_this_method": false, "net_moment_μB_per_formula_unit": 2.0, "magnetisation_T": 0.15, "site_moments_μB": {"Cr": 1.75, "O1": -0.05, "O3": -0.04, "O7": -0.05}, "list_of_orders": [{"order": "parallel spins", "energy_meV_per_magnetic_atom": 0}, {"order": "spins opposed in none of the Cr–Cr pairs at 3.23 Å, none at 4.63 Å and all at 7.48 Å", "energy_meV_per_magnetic_atom": 0.1}, {"order": "spins opposed in all of the Cr–Cr pairs at 3.23 Å, all at 4.63 Å and all at 7.48 Å", "energy_meV_per_magnetic_atom": 0.5}, {"order": "spins opposed in all of the Cr–Cr pairs at 3.23 Å, all at 4.63 Å and none at 7.48 Å", "energy_meV_per_magnetic_atom": 0.6}]}, "ground_state": {"method": "r²SCAN+U", "program": "dft", "energy_above_hull_meV_per_atom": 113}, "notes_on_the_results": {"notes": ["By their coarse meshes of k-points, the list's energies can be several meV off.", "The lowest orders that were compared lie within 1 meV per magnetic atom of each other, so in this method the crystal would order only below about 10 K, if at all, unless other pairs of spins couple more strongly.", "Another structure of this formula, one from OQMD in space group C2/m, lies 103 meV per atom below the crystal.", "The magnetic order is undecided, since the lowest states are too close to rank with confidence. One of them has opposed spins and no net moment, and the values are for another.", "This is the lowest state found from 18 collinear starts. The list's distances and energies, per Cr, are from rougher runs with fewer k-points, on the structure relaxed from parallel spins. With the full k-points, and relaxed only where that promised a gain, the best other state lies 0.1 meV per Cr higher. The gap depends on the order: in r²SCAN+U and on the same k-points, another state, with opposed spins and no net moment, has a gap that is 0.05 eV wider. In the rougher runs, an opposed order at +1.0 meV per Cr has a gap in r²SCAN+U that is 0.11 eV wider than parallel spins'. The list leaves out further states, from +0.6 up.", "The electrons with a U may settle in several states, and this is the lowest that a search found in this cell. A run that starts from free atoms' orbitals, with high parallel spins, ends instead in a metal. That lies 4 meV per atom above the lowest state that a search of the orbitals finds, with both on a starting guess that a learned potential had relaxed and DFT hadn't.", "In our tests on oxides of tetravalent or pentavalent Cr, so narrow a gap in r²SCAN with a U was typically a quarter of HSE06's. So it may be several times too narrow, though the only one that we could set against measurement was too wide."]}}